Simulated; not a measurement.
{"formula": "ZnTe", "space_group": "P6_3mc", "property": "dielectric response", "method": {"name": "r²SCAN perturbation theory for the field, and r²SCAN+rVV10 finite displacements for the vibrations, at 0 K", "program": "dft", "known_error": "In our tests against measurements, in r²SCAN, electronic permittivities of main-group and closed-shell compounds were typically 4% too high (65 crystals), and static ones under 20 were 4% off (85, mostly measured at room temperature)."}, "notes": ["The indices and the reflectance, at normal incidence, hold well below the gap and above the vibrations, and the polarisability is by Clausius and Mossotti's relation. A single permittivity is a mean over directions, and the single index and the reflectance follow from the mean electronic permittivity. The principal indices are listed lowest first, and the birefringence is their spread.", "Tensors have x along a and y in the plane of a and b, and a Born tensor is that of the atom at its site's listed position, with a row for each direction of the field. An element's sites are numbered in the structure's order.", "The listed frequencies are harmonic, at Γ and transverse, with each degenerate set given once. Stability away from Γ wasn't calculated.", "The static permittivity is for a cell that keeps its shape, so it leaves out any part from a piezoelectric strain.", "The values leave out spin–orbit coupling.", "The remaining notes are on the crystal's structure and ground state.", "A crystal with this formula and space group has been made, but this one began from another, predicted structure, and needn't have the same arrangement of atoms.", "The gap in r²SCAN+rVV10 is typically 20 to 30% too narrow, by our tests.", "With spin–orbit coupling a gap in r²SCAN+rVV10 is usually too narrow, so it needn't be nearer the real one than the gap without."], "structure": {"cell": {"a": 4.297, "c": 28.127}, "sites": [["Zn", "2a", 0, 0, 0], ["Zn", "2b", "1/3", "2/3", 0.1248], ["Zn", "2b", "1/3", "2/3", 0.3752], ["Zn", "2b", "1/3", "2/3", 0.7499], ["Te", "2a", 0, 0, 0.0936], ["Te", "2b", "1/3", "2/3", 0.2184], ["Te", "2b", "1/3", "2/3", 0.4687], ["Te", "2b", "1/3", "2/3", 0.8438]], "relaxed_in": "r²SCAN+rVV10", "starting_structure": "a guess, made by putting other elements into another crystal's structure, and relaxing or resizing it with learned potentials"}, "values": {"static_permittivity": 10.2, "electronic_permittivity": 7.78, "ionic_permittivity": 2.44, "refractive_index": 2.79, "principal_refractive_indices": [2.788, 2.788, 2.793], "birefringence": 0.005, "reflectance_below_the_gap": 0.223, "electronic_polarisability_Å3_per_formula_unit": 9.3, "static_permittivity_tensor": [[10.2, 0, 0], [0, 10.2, 0], [0, 0, 10.3]], "electronic_permittivity_tensor": [[7.77, 0, 0], [0, 7.77, 0], [0, 0, 7.8]], "born_charges_e": [{"site": "Zn1", "mean": 1.99, "tensor": [[1.99, 0, 0], [0, 1.99, 0], [0, 0, 2.0]]}, {"site": "Zn2", "mean": 2.0}, {"site": "Zn3", "mean": 1.96, "tensor": [[1.94, 0, 0], [0, 1.94, 0], [0, 0, 1.99]]}, {"site": "Zn4", "mean": 1.99, "tensor": [[1.97, 0, 0], [0, 1.97, 0], [0, 0, 2.03]]}, {"site": "Te1", "mean": -1.99}, {"site": "Te2", "mean": -1.98, "tensor": [[-1.97, 0, 0], [0, -1.97, 0], [0, 0, -2.01]]}, {"site": "Te3", "mean": -1.98, "tensor": [[-1.98, 0, 0], [0, -1.98, 0], [0, 0, -1.97]]}, {"site": "Te4", "mean": -2.0, "tensor": [[-1.97, 0, 0], [0, -1.97, 0], [0, 0, -2.05]]}], "infrared_active_frequencies_cm-1": [35, 35, 42, 92, 92, 139, 177, 180, 180, 180, 181, 182, 198, 199], "permittivity_that_each_adds": [0.0, 0.0, 0.0, 0.0, 0.0, 0.0, 0.03, 0.0, 0.33, 0.03, 1.55, 0.49, 0.0, 0.0], "other_optical_frequencies_cm-1": [21, 22, 40, 41, 48, 49, 124, 125, 177, 180, 180, 181, 187, 188, 205, 206], "highest_polar_longitudinal_frequency_cm-1": 208}, "measured": ["Measured on ZnTe (F-43m): electronic permittivity 7.28 (300 K).", "Measured on ZnTe (F-43m): electronic permittivity 7.3 (optical dielectric constant).", "Measured on ZnTe (cubic, F-43m): electronic permittivity 7.3 (300 K).", "Measured on ZnTe (zinc blende, F-43m): highest zone-centre phonon 177 cm⁻¹ (single crystal, 300 K, off-resonance Raman).", "Measured on ZnTe (F-43m): highest zone-centre phonon 176.8 cm⁻¹ (inelastic neutron scattering at room temperature).", "Measured on ZnTe (cubic, F-43m): refractive index 2.684 (at 10000 nm).", "Measured on ZnTe (cubic, F-43m): refractive index 2.99 (at 633 nm).", "Measured on ZnTe (F-43m): refractive index 2.7 (n_infinity, electronic long-wavelength limit).", "Measured on ZnTe (sphalerite, F-43m): static permittivity 9.67.", "Measured on ZnTe (zincblende, F-43m): static permittivity 9.7 (300 K).", "Measured on ZnTe (zincblende, F-43m): static permittivity 10.1 (single crystal, clamped).", "Measured on ZnTe (F-43m): zone-centre LO phonon 26 meV.", "Measured on ZnTe (F-43m): zone-centre LO phonon 25.5 meV (300 K).", "Measured on ZnTe (F-43m): zone-centre LO phonon 200 cm⁻¹."], "ground_state": {"method": "r²SCAN+rVV10", "program": "dft", "energy_above_hull_meV_per_atom": 0, "magnetic_order": "none"}, "notes_on_the_results": {"notes": ["Of the 2.44 that the ions add to the mean permittivity, 1.55 comes from the vibration at 181 cm⁻¹ (kinetic energy 66% Zn and 34% Te), 0.49 from that at 182 cm⁻¹ (71% Zn and 29% Te) and 0.33 from that at 180 cm⁻¹ (75% Zn and 25% Te). The polar vibrations' mean frequency, weighted by what each adds and taken over inverse squares, is 181 cm⁻¹.", "The lowest optical vibration's kinetic energy is 65% Te and 35% Zn, and the highest one's 67% Zn and 33% Te."]}, "run_times": {"this_property": ["r²SCAN+rVV10 finite-difference Γ-point phonons with their ground state (16 atoms, 49 k-points): 76 s on 16 vCPUs (AMD EPYC).", "r²SCAN DFPT permittivity and Born charges with their ground state (16 atoms, 49 k-points, 200-point k-mesh for the density and further k-points of its own for the field's response): 2.0 min on 16 vCPUs (AMD EPYC).", "Together these used 52 vCPU-minutes."]}}